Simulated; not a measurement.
{"formula": "C4H4ClNOS", "space_group": "P2_1/c", "property": "electric field gradients and quadrupole couplings", "method": {"name": "r²SCAN+rVV10", "program": "dft", "known_error": "In our tests on 74 crystals, 83 quadrupole couplings of various elements lay typically 10% from the measured ones, and within 25% four times in five, though small ones can be far off."}, "notes": ["The gradients are for atoms at rest. Vzz is the tensor's principal value of largest size. A coupling is the size of eQVzz/h, for the isotope's tabulated quadrupole moment Q (Stone, IAEA, INDC(NDS)-0833, 2021). A site's number counts its element's sites in the structure's order.", "Our tests had no ²H, and no ¹⁴N in a molecule. Where water or a CH₃, NH₃ or NH₄ group turns, a measured coupling is an average, and can be far smaller.", "The remaining notes are on the crystal's structure and ground state.", "In a crystal of molecules, the gap in r²SCAN+rVV10 was typically 35 to 45% narrower than by G₀W₀ in our tests."], "caution": "Some of these results are doubtful; see the notes after them.", "structure": {"cell": {"a": 7.984, "b": 13.686, "c": 5.65, "beta": 108.02}, "sites": [["C", "4e", 0.0863, 0.0997, 0.3193], ["C", "4e", 0.0976, 0.5731, 0.2798], ["C", "4e", 0.1915, 0.6034, 0.1314], ["C", "4e", 0.2865, 0.1728, 0.7137], ["H", "4e", 0.1494, 0.5319, 0.4507], ["H", "4e", 0.2992, 0.138, 0.8919], ["H", "4e", 0.3069, 0.2514, 0.7383], ["H", "4e", 0.3827, 0.142, 0.6339], ["O", "4e", 0.2077, 0.0821, 0.2327], ["N", "4e", 0.1134, 0.1517, 0.5394], ["S", "4e", 0.0681, 0.6644, 0.8695], ["Cl", "4e", 0.4111, 0.5899, 0.1767]], "relaxed_in": "r²SCAN+rVV10", "starting_structure": "a measured one from the Crystallography Open Database"}, "values": {"sites": {"C1": {"Vzz_1e21_V_per_m2": -2.61, "asymmetry": 0.81}, "C2": {"Vzz_1e21_V_per_m2": 1.36, "asymmetry": 0.76}, "C3": {"Vzz_1e21_V_per_m2": -2.33, "asymmetry": 0.93}, "C4": {"Vzz_1e21_V_per_m2": 4.0, "asymmetry": 0.04}, "H1": {"Vzz_1e21_V_per_m2": 2.68, "asymmetry": 0.08, "isotope": "2H", "quadrupole_coupling_size_MHz": 0.185, "highest_NQR_line_MHz": 0.143}, "H2": {"Vzz_1e21_V_per_m2": 2.66, "asymmetry": 0.08, "isotope": "2H", "quadrupole_coupling_size_MHz": 0.184, "highest_NQR_line_MHz": 0.142}, "H3": {"Vzz_1e21_V_per_m2": 2.66, "asymmetry": 0.07, "isotope": "2H", "quadrupole_coupling_size_MHz": 0.184, "highest_NQR_line_MHz": 0.141}, "H4": {"Vzz_1e21_V_per_m2": 2.75, "asymmetry": 0.07, "isotope": "2H", "quadrupole_coupling_size_MHz": 0.19, "highest_NQR_line_MHz": 0.146}, "O": {"Vzz_1e21_V_per_m2": -12.3, "asymmetry": 0.68, "isotope": "17O", "quadrupole_coupling_size_MHz": 7.63, "highest_NQR_line_MHz": 2.13}, "N": {"Vzz_1e21_V_per_m2": -9.81, "asymmetry": 0.42, "isotope": "14N", "quadrupole_coupling_size_MHz": 4.85, "highest_NQR_line_MHz": 4.15}, "S": {"Vzz_1e21_V_per_m2": 24.9, "asymmetry": 1.0, "isotope": "33S", "quadrupole_coupling_size_MHz": 41.8, "highest_NQR_line_MHz": 24.1}, "Cl": {"Vzz_1e21_V_per_m2": 37.5, "asymmetry": 0.09, "Vzz_axis": "towards a neighbouring C", "isotope": "35Cl", "quadrupole_coupling_size_MHz": 74.1, "highest_NQR_line_MHz": 37.1}}}, "ground_state": {"method": "r²SCAN+rVV10", "program": "dft", "energy_above_hull_meV_per_atom": 354, "magnetic_order": "none"}, "notes_on_the_results": {"notes": ["Among the atoms of Cl, Vzz lies along 2 different directions.", "By Löwdin's projections, Cl's p orbital along the axis of Vzz holds 1.22 electrons, and the two across it 1.92 each on average. These counts move charge from anions to cations, so they compare only between sites with like neighbours, and to about 0.03 electron. In our tests such counts followed large changes of a gradient, but not always those of about 10%.", "Where the asymmetry is near 1, Vzz's sign and axis say little."]}, "run_times": {"this_property": ["r²SCAN+rVV10 single point with electric field gradients (48 atoms, 90 k-points): 21 s on 16 vCPUs (AMD EPYC).", "r²SCAN+rVV10 single point (48 atoms, 90 k-points): 31 s on 16 vCPUs (AMD EPYC).", "Together these used 14 vCPU-minutes."]}}